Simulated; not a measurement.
{"formula": "MoRu2", "space_group": "P6_3/mmc", "property": "Mössbauer parameters", "of": {"nucleus": "99Ru"}, "method": {"name": "r²SCAN", "program": "dft", "known_error": "In our tests its isomer shifts missed 11 measured ones by 0.06 mm/s on average, of a range of 1.9."}, "notes": ["The parameters are for atoms at rest. Velocities are for the γ ray of 89.4 keV. The coupling is eQVzz, for the excited level's tabulated quadrupole moment Q of +231 mb (Stone, IAEA, INDC(NDS)-0833, 2021). A site's number counts its element's sites in the structure's order.", "The isomer shift is against Ru metal, from the density at the nucleus by a straight line that is fitted to the measured shifts of 11 sites. Four of those are complex ions, which we calculated in salts of our own choice. We haven't compared this nucleus's calculated couplings with measured ones."], "caution": "The crystal's structure or ground state is in some doubt; see the notes after the results.", "values": {"sites": {"Ru1": {"isomer_shift_mm_per_s": 0.14, "quadrupole_coupling_mm_per_s": -0.32, "Vzz_1e21_V_per_m2": -4.07, "asymmetry": 0, "Vzz_axis": "along c"}, "Ru2": {"isomer_shift_mm_per_s": 0.21, "quadrupole_coupling_mm_per_s": -0.08, "Vzz_1e21_V_per_m2": -1.01, "asymmetry": 0.42, "Vzz_axis": "along c"}}, "mean_isomer_shift_mm_per_s": 0.19}, "structure": {"cell": {"a": 5.055, "c": 8.008}, "sites": [["Mo", "4f", "1/3", "2/3", -0.0814], ["Ru", "2a", 0, 0, 0], ["Ru", "6h", 0.1754, 0.3508, 0.25]], "relaxed_in": "r²SCAN", "starting_structure": "a guess, made by putting other elements into another crystal's structure, and relaxing or resizing it with learned potentials"}, "ground_state": {"method": "r²SCAN", "program": "dft", "energy_above_hull_meV_per_atom": 282, "magnetic_order": "none"}, "notes_on_the_results": {"notes": ["At Ru2, a coarser mesh of k-points changes the quadrupole coupling by 0.01 mm/s.", "By Löwdin's projections, Ru1's d orbitals hold 7.16 electrons, and dxy + dx²−y² − (dxz + dyz)/2 − dz² is +0.09, with z along the axis of Vzz; Ru2's d orbitals hold 7.18 electrons, and dxy + dx²−y² − (dxz + dyz)/2 − dz² is −0.08, with z along the axis of Vzz. These counts move charge from anions to cations, so they compare only between sites with like neighbours, and to about 0.03 electron. A positive imbalance makes Vzz more positive, but uneven p orbitals, which aren't counted, often outweigh it.", "The remaining notes are on the crystal's structure and ground state.", "The crystal's relaxation moved far from the starting structure."]}, "run_times": {"this_property": ["r²SCAN single point with electric field gradients (12 atoms, 1,352 k-points): 7 s on 16 vCPUs (Intel Xeon).", "r²SCAN single point with electric field gradients (12 atoms, 600 k-points): 47 s on 4 vCPUs (Intel Xeon).", "r²SCAN single point (12 atoms, 600 k-points): 51 s on 4 vCPUs (Intel Xeon).", "Together these used 8.4 vCPU-minutes."]}}